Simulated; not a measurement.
{"formula": "K4AgF5", "space_group": "I4/m", "property": "electric field gradients and quadrupole couplings", "method": {"name": "r²SCAN", "program": "dft", "known_error": "In our tests on 74 crystals, 83 quadrupole couplings of various elements lay typically 10% from the measured ones, and within 25% four times in five, though small ones can be far off."}, "notes": ["The gradients are for atoms at rest. Vzz is the tensor's principal value of largest size. A coupling is the size of eQVzz/h, for the isotope's tabulated quadrupole moment Q (Stone, IAEA, INDC(NDS)-0833, 2021). A site's number counts its element's sites in the structure's order.", "The remaining notes are on the crystal's structure and ground state.", "r²SCAN puts Cu's and Ag's filled d levels too high, so such a compound's gap is typically 1 to 2 eV too narrow, and can close."], "caution": "Some of these results are doubtful; see the notes after them.", "structure": {"cell": {"a": 8.242, "c": 5.258}, "sites": [["K", "8h", 0.2037, 0.4009, 0], ["Ag", "2a", 0, 0, 0], ["F", "2b", 0, 0, 0.5], ["F", "8h", 0.0931, 0.7122, 0]], "relaxed_in": "r²SCAN", "starting_structure": "a calculated one from the Alexandria database"}, "values": {"sites": {"K": {"Vzz_1e21_V_per_m2": 1.03, "asymmetry": 0.81, "Vzz_axis": "at right angles to c", "isotope": "39K", "quadrupole_coupling_size_MHz": 1.51, "highest_NQR_line_MHz": 0.833}, "Ag": {"Vzz_1e21_V_per_m2": 3.84, "asymmetry": 0.0}, "F1": {"Vzz_1e21_V_per_m2": 4.83, "asymmetry": 0.0}, "F2": {"Vzz_1e21_V_per_m2": 3.34, "asymmetry": 0.03}}}, "ground_state": {"method": "r²SCAN", "program": "dft", "energy_above_hull_meV_per_atom": 19, "magnetic_order": "none"}, "notes_on_the_results": {"notes": ["Where the asymmetry is near 1, Vzz's sign and axis say little."]}, "run_times": {"this_property": ["r²SCAN single point with electric field gradients (10 atoms, 256 k-points): 7 s on 4 vCPUs (AMD EPYC)."]}}